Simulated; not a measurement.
{"formula": "Ca2Bi2O5", "space_group": "P-1", "property": "lattice thermal conductivity", "of": {"temperature_K": 600}, "method": {"name": "the phonons' Boltzmann equation by relaxation times, with three-phonon and isotope scattering, and wave-like tunnelling between branches, on forces from r²SCAN", "program": "The DFT code and phono3py 4.13, with our own scripts for the force constants", "known_error": "In our tests near 300 K, some in PBEsol, crystals that were too anharmonic for this method or had imaginary modes came out at 0.3 to 4 times the measured value."}, "notes": ["The crystal is taken as perfectly ordered, and any mixing of its elements on one kind of site, as in a solid solution, would usually lower the conductivity, and greatly if their masses differ widely.", "An element's sites are numbered in the order in which the structure lists them.", "Wavevectors q are in the reciprocal axes of the conventional cell.", "The vibrations are calculated without spin–orbit coupling, which can shift them with such heavy atoms."], "caution": "Some of these results are doubtful; see the notes after them.", "structure": {"cell": {"a": 10.112, "b": 10.165, "c": 10.524, "alpha": 107.45, "beta": 116.87, "gamma": 93.32}, "sites": [["Ca", "2i", 0.0232, 0.4407, 0.3368], ["Ca", "2i", 0.071, 0.6709, 0.161], ["Ca", "2i", 0.1552, 0.9101, 0.9771], ["Ca", "2i", 0.2992, 0.2841, 0.1855], ["Ca", "2i", 0.3947, 0.653, 0.4848], ["Ca", "2i", 0.3993, 0.8426, 0.8538], ["Bi", "2i", 0.0727, 0.8116, 0.5341], ["Bi", "2i", 0.189, 0.0734, 0.3326], ["Bi", "2i", 0.2507, 0.1655, 0.8215], ["Bi", "2i", 0.2926, 0.5572, 0.0138], ["Bi", "2i", 0.3484, 0.4248, 0.6478], ["Bi", "2i", 0.4793, 0.9305, 0.3051], ["O", "2i", 0.0248, 0.0636, 0.7223], ["O", "2i", 0.0722, 0.5858, 0.9231], ["O", "2i", 0.1029, 0.1203, 0.1382], ["O", "2i", 0.12, 0.4239, 0.5786], ["O", "2i", 0.1362, 0.769, 0.7366], ["O", "2i", 0.152, 0.6708, 0.4081], ["O", "2i", 0.1949, 0.3403, 0.9668], ["O", "2i", 0.2228, 0.8829, 0.22], ["O", "2i", 0.3015, 0.959, 0.6773], ["O", "2i", 0.3254, 0.4049, 0.4339], ["O", "2i", 0.3315, 0.0897, 0.9968], ["O", "2i", 0.3251, 0.606, 0.232], ["O", "2i", 0.3991, 0.8324, 0.0724], ["O", "2i", 0.4286, 0.1331, 0.3409], ["O", "2i", 0.441, 0.638, 0.7257]], "relaxed_in": "r²SCAN", "starting_structure": "a calculated one from the Materials Project"}, "values": {"conductivity_W_per_m_K": null}, "ground_state": {"method": "r²SCAN", "program": "dft", "energy_above_hull_meV_per_atom": 7, "magnetic_order": "none"}, "notes_on_the_results": {"notes": ["The conductivity isn't settled, since the fitted force constants give imaginary phonons, among them one of 4i cm⁻¹ at q = (0, 1/2, 0) (in the Brillouin zone of P-1), with 56% of its kinetic energy on Bi (19% on Bi4 and 13% on Bi5), 24% on O and 20% on Ca, which may be the fit's error or a real instability.", "With the imaginary modes simply left out, phono3py gives 0.80 W/(m K) at 600 K, as a mean over directions, with principal values from 0.63 to 0.95. That is by relaxation times and tunnelling, and without four-phonon scattering. It may be far off, and counts as no value. In our test in DFT, five real crystals with modes of up to 110i cm⁻¹ came out at 0.3 to 1.9 times their measured conductivities.", "Its harmonic spectrum, by frozen waves, leaves it unsettled whether any mode is imaginary. The lowest came out at 5i cm⁻¹ at q = (0, 1/2, 0).", "The remaining notes are on the crystal's structure and ground state.", "Learned potentials relaxed some other structures of this formula and put them higher, and DFT didn't calculate them, so one may still be lower.", "Without spin–orbit coupling, a wide gap in r²SCAN of an oxide of Bi is typically within about 10% of the measured edge of absorption."]}, "run_times": {"this_property": ["Drawing of randomly displaced supercells: 15 s on 4 vCPUs (AMD EPYC).", "r²SCAN single point, 146 runs: from 18 s (216 atoms, 1 k-point) to 2.5 min (270 atoms, 4 k-points) on 16 vCPUs, summing to 1.8 h.", "r²SCAN DFPT permittivity and Born charges with their ground state (54 atoms, 18 k-points, further k-points of its own for the field's response): 1.8 min on 16 vCPUs (AMD EPYC).", "phono3py, harmonic phonons, after a fit of force constants to given forces (54 atoms, 125 q-points): 2.5 h on 16 vCPUs (Intel Xeon).", "phono3py, phonon Boltzmann transport by relaxation times with three-phonon scattering, after a fit of force constants to given forces (54 atoms, 125 q-points): 2.3 h on 16 vCPUs (Intel Xeon).", "Together these used 105 vCPU-hours."]}}